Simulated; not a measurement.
{"material": "P4/mmm CuAu(001) on Ibam SiSe₂(110)", "family": "metals on semiconductors and insulators", "design": {"substrate": "SiSe2", "film": "CuAu", "fit": 1}, "method": "One abrupt interface between two stoichiometric slabs in vacuum, at 0 K, with the film strained to the substrate. Indices are on the axes of each space group's standard setting. Each crystal was relaxed beforehand in r²SCAN+rVV10 in VASP. The learned potential PET-MAD ranked its faces and endings, and with D3 chose the arrangement, and but for magnetic metals and some other magnets set the film's thinning and inner displacements and each slab's far face, which DFT holds as they are. r²SCAN+rVV10 in our DFT code (PAW, 480 eV, dipole correction) relaxed up to 6 Å on each side of the interface, and the same atoms of each slab alone, for up to three pairs of endings. The values are those of the pair with the highest work of separation less the cost of its two cuts, which is the potential's less what the bare slabs gain in DFT. Band edges are those of the unstrained bulk crystals in HSE06, plus any spin–orbit shift from r²SCAN in VASP, lined up by the atoms' potentials in each slab's middle, and followed to the interface along any field there.", "check_against_measurements": {"summary": "The barriers were compared with published measurements on 249 pairs, whatever face was measured and with a pair's two barriers related by its measured gap, and were 0.45 eV off for electrons and 0.53 for holes (root mean square), with the largest misses on wide gaps. Their differences between two substrates under one metal beat predicting none, though for electrons only narrowly without the gaps of over 5 eV, but those between two metals on one substrate didn't: they were 0.44 eV off against 0.38, though 70% of those measured at 0.2 eV or more had the right sign. The works were compared with those of 62 pairs, mostly from liquid drops on ceramics or glass and then raised by 28% (the median by which the solid metals' calculated surface energies exceed their liquids' measured surface tensions), and were 0.76 J/m² too high on average, most of all on nitrides, SiC and diamond, and their differences were worse than predicting none (1.04 against 0.54 J/m²). The dipole is unchecked. Where two metals' barriers were calculated to differ by 0.65 eV or more, the measured difference was typically a third of that, so a ranking of metals is the calculation's, and may not hold in real contacts. The 25 electron barriers that were calculated at 0.6 eV or less, with 1.5 eV or more for holes, were 0.5 eV too low on average. About a fifth of the library was added after this comparison: most of its magnets, ordered alloys and semimetals, every crystal of over 24 atoms, and those with Pr, Nd or a noble gas. Eleven electron barriers with those metals, seven of them Cr's, were then 0.77 eV off, or 0.43 without Cr on BN, which was 2.2 eV too low. Three more were stopped unfinished.", "properties": {"electron barrier": {"bar": "missed, with an error in a change of substrate of 0.63 eV, against a bar of 0.40 and 1.31 for predicting no change", "least_change_taken_as_resolved": "0.65 eV"}, "hole barrier": {"bar": "missed, with an error in a change of substrate of 0.80 eV, against a bar of 0.40 and 1.71 for predicting no change", "least_change_taken_as_resolved": "0.8 eV"}}, "failed": {"a barrier's change between two metals on one substrate": "an error of 0.44 eV, against a bar of 0.40 and 0.38 for predicting no change", "work of separation": "an error in a change of 1.04 J/m², against a bar of 0.45 and 0.54 for predicting no change"}}, "warnings": ["Nothing tests how far the two crystals would react in time, or whether this interface could be grown. Other faces, endings or oxygen contents can give very different values."], "caution": "Some of these results are doubtful; see the notes after them.", "substrate": {"formula": "SiSe2", "space_group": "Ibam", "face": "(110)", "cells_in_the_ending": 1, "outer_planes_before_relaxing": "Se, Se at 1.3 Å, Si₂ at 1.7 Å, Se at 2.2 Å", "on_the_relaxed_bare_face": "each element's outermost atom lies at a depth of 0.0 Å for Se and 1.7 Å for Si", "hse06_gap_eV": 2.66, "r2scan_rvv10_gap_without_spin_orbit_coupling_eV": 2.04, "spin_orbit_coupling_included": true, "bare_ionisation_energy_eV": 6.19, "bare_electron_affinity_eV": 3.53}, "film": {"formula": "CuAu", "space_group": "P4/mmm", "face": "(001)", "cells_in_the_ending": 1, "outer_planes_before_relaxing": "Cu, Au at 1.7 Å", "on_the_relaxed_bare_face": "each element's outermost atom lies at a depth of 0.0 Å for Cu and 1.6 Å for Au", "note": "The lattice lengths are the unstrained crystal's, and the bare levels the strained film's.", "bare_work_function_eV": 4.39}, "fit": "4 cells of CuAu(001) on 1 of SiSe₂(110), with [010] along [001], in 33.2 Å² and 56 atoms; the film is strained by +0.9% and −2.0% in the plane and +1.2% along its normal", "values": {"electron_barrier_eV": 0.21, "hole_barrier_eV": 2.45, "work_of_separation_J_per_m2": 0.78, "shortest_distance_across_A": 2.33, "interface_dipole_eV": 0.64}, "standard_errors": {"electron_barrier_eV": 0.2, "hole_barrier_eV": 0.2, "interface_dipole_eV": 0.2}, "definitions": {"electron_barrier_eV": "The substrate's conduction edge less the Fermi level.", "hole_barrier_eV": "The Fermi level less the substrate's valence edge.", "work_of_separation_J_per_m2": "The energy to part the interface into two relaxed slabs, with the film still strained.", "shortest_distance_across_A": "The shortest distance between an atom of the substrate and one of the film.", "interface_dipole_eV": "How far joining raises the film's levels against the substrate's, from where a common vacuum level puts them.", "standard_errors": "Rough allowances for tied endings, a field in a slab, charge in r²SCAN's bands or a semimetal's gap on the k-mesh. They aren't statistical, and leave out the method's own error."}, "search": ["the learned potential PET-MAD, with D3's dispersion, relaxed 32 placings of 2 pairs of endings, and has a work of separation of 0.95 J/m² for this one", "SiSe₂ ends, before relaxing and in one cell of its face, in Se, Se at 1.3 Å, Si₂ at 1.7 Å, Se at 2.2 Å", "CuAu ends, before relaxing and in one cell of its face, in Cu, Au at 1.7 Å"], "other_endings": ["in the same DFT with CuAu ending in Au, Cu at 1.7 Å, which ranks 0.42 J/m² behind: electron barrier 0.58 eV, hole barrier 2.08 eV, dipole +0.89 eV and work of separation 0.37 J/m², with a bare work function of 5.01 eV for CuAu and Au–Se nearest across (its joined cell's furthest atom, of Si, moved 0.22 Å)"], "bonding": "shortest distance across 2.33 Å (Cu–Se, the film's atom first); contacts within 1.17 times their covalent radii and 0.7 Å of both atoms' shortest: Cu–Se 9.0 per nm² at 2.33–2.52 Å", "structure": {"cell_A": [[5.851, 0.0, 0.0], [-2.925, 5.68, 0.0], [0.0, 0.0, 46.08]], "symbols": "Se Se Si Si Se Se Se Se Si Si Se Se Se Se Si Si Se Se Se Se Si Si Se Se Au Cu Au Cu Au Cu Au Cu Au Cu Au Cu Au Cu Au Cu Au Cu Au Cu Au Cu Au Cu Au Cu Au Cu Au Cu Au Cu", "substrate_atoms": 24, "positions_from_the_learned_potential_A": [[-0.02, 3.57, 6.94], [2.91, 5.56, 8.28], [-1.48, 3.85, 8.66], [1.44, 3.85, 8.66], [2.9, 2.14, 9.02], [-0.02, 4.13, 10.39], [-0.0, 0.34, 12.06], [2.93, 2.37, 13.33], [4.39, 0.67, 13.78], [1.46, 0.67, 13.78], [0.0, 4.66, 14.24], [0.0, 1.01, 15.5], [2.93, 2.84, 17.16], [-0.0, 4.87, 18.42], [1.46, 3.18, 18.88], [-1.46, 3.18, 18.88], [0.0, 1.48, 19.34], [2.93, 3.51, 20.6], [-0.01, 5.25, 22.1], [-0.0, 1.76, 23.3], [1.43, 0.05, 23.76], [4.41, 0.06, 23.76], [2.92, 4.11, 24.61], [2.92, 0.47, 25.49], [4.37, 0.46, 39.14], [-0.02, 4.72, 37.48], [4.37, 0.47, 35.74], [-0.02, 4.73, 34.02], [4.37, 0.47, 32.28], [-0.03, 4.75, 30.57], [4.37, 0.46, 28.78], [0.0, 4.48, 27.13], [1.45, 0.46, 39.14], [2.91, 4.72, 37.48], [1.45, 0.47, 35.74], [2.91, 4.73, 34.02], [1.45, 0.47, 32.28], [2.91, 4.76, 30.57], [1.44, 0.44, 28.78], [2.9, 4.7, 27.02], [-1.48, 3.3, 39.14], [2.91, 1.88, 37.48], [-1.48, 3.31, 35.74], [2.91, 1.89, 34.02], [-1.48, 3.31, 32.28], [2.91, 1.85, 30.55], [-1.5, 3.31, 28.87], [2.86, 2.09, 27.17], [1.45, 3.3, 39.14], [-0.02, 1.88, 37.48], [1.45, 3.31, 35.74], [-0.02, 1.89, 34.02], [1.45, 3.31, 32.28], [-0.02, 1.87, 30.56], [1.46, 3.32, 28.91], [0.01, 1.93, 27.2]], "relaxed_positions_A": [[-0.02, 3.57, 6.94], [2.91, 5.56, 8.28], [-1.48, 3.85, 8.66], [1.44, 3.85, 8.66], [2.9, 2.14, 9.02], [-0.02, 4.13, 10.39], [0.0, 0.34, 12.06], [2.93, 2.37, 13.33], [4.39, 0.67, 13.78], [1.46, 0.67, 13.78], [0.0, 4.66, 14.24], [0.0, 1.01, 15.5], [2.93, 2.84, 17.16], [0.0, 4.87, 18.42], [1.46, 3.18, 18.88], [-1.46, 3.18, 18.88], [0.0, 1.48, 19.34], [2.93, 3.51, 20.6], [-0.0, 5.27, 22.09], [-0.01, 1.78, 23.29], [1.43, 0.07, 23.77], [4.42, 0.07, 23.77], [2.93, 4.11, 24.61], [2.92, 0.49, 25.5], [4.37, 0.46, 39.15], [-0.02, 4.72, 37.48], [4.37, 0.46, 35.75], [-0.02, 4.72, 34.03], [4.37, 0.46, 32.29], [-0.03, 4.75, 30.57], [4.36, 0.45, 28.78], [-0.0, 4.47, 27.13], [1.44, 0.46, 39.15], [2.91, 4.72, 37.48], [1.45, 0.46, 35.75], [2.91, 4.72, 34.03], [1.44, 0.46, 32.29], [2.91, 4.75, 30.58], [1.45, 0.45, 28.79], [2.91, 4.7, 27.06], [-1.48, 3.3, 39.15], [2.91, 1.88, 37.48], [-1.48, 3.3, 35.75], [2.91, 1.88, 34.03], [-1.48, 3.3, 32.29], [2.91, 1.85, 30.56], [-1.49, 3.31, 28.88], [2.86, 2.12, 27.16], [1.44, 3.3, 39.15], [-0.02, 1.88, 37.48], [1.45, 3.3, 35.75], [-0.02, 1.88, 34.03], [1.44, 3.3, 32.29], [-0.02, 1.86, 30.58], [1.45, 3.32, 28.92], [0.0, 1.91, 27.21]], "largest_force_eV_per_A": 0.021}, "notes_on_the_results": {"known_limit": "Against measurements of liquid metals on crystals with a gap, this method's works of separation did worse than predicting no change. They are those of ideal, clean faces, and can be many times the measured ones, above all on diamond, SiC and nitrides. Our DFT code often warns that a k-mesh, which is shifted off Γ, lacks the crystal's symmetry. For 107 bulk crystals with that warning, the HSE06 gaps were within 0.1 eV of VASP's. Its effect on the slabs is untested. ", "warnings": ["The Fermi level has reached r²SCAN's own conduction band, whose carriers hold it back, so the barriers are less sure. The edges are read just behind the relaxed atoms.", "The calculated cell of CuAu differs in shape from its measured one by over 5%, so the fit and the strains may not be the real crystal's."]}, "run_times": ["structure search with the learned potential PET-MAD and D3 (56 atoms): 97 s on 16 vCPUs (AMD EPYC).", "r²SCAN+rVV10 potentials and edges of a bulk crystal in our DFT code (6 atoms): 6 s on 16 vCPUs (AMD EPYC).", "HSE06 band edges of a bulk crystal in our DFT code (6 atoms): 11 s on 16 vCPUs (AMD EPYC).", "r²SCAN+rVV10 relaxation of a slab in our DFT code, 5 runs (24 to 56 atoms): 59 to 337 s each on 16 vCPUs (Intel Xeon).", "r²SCAN+rVV10 single point of a slab in our DFT code, 5 runs (24 to 56 atoms): 62 to 618 s each on 16 vCPUs (Intel Xeon)."]}